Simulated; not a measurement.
{"material": "Mo₂B on AlGaSb₂(110)", "family": "metallic compounds on III–V and II–VI semiconductors", "design": {"semiconductor": "AlGaSb2", "face": "(110)", "contact": "Mo2B"}, "name": "Mo₂B on AlGaSb₂(110)", "semiconductor": "AlGaSb2", "semiconductor_face": "(110)", "contact": "Mo2B", "contact_structure": "relaxed from COD 1511240", "contact_space_group": "I4/mcm", "spin": "none, so any magnetic order is left out", "terminating_element": null, "segregated_element": null, "method": "Periodic cells of alternating semiconductor and contact, each with two interfaces and its own orientation of the contact, which takes the strain. The learned potential PET-MAD chose each cell's endings and arrangement. Our DFT code then relaxed all but the semiconductor's middle in r²SCAN (PAW, 480 eV). A barrier joins r²SCAN's Fermi level to the bulk's HSE06 band edges through the electrostatic potential in that middle, with spin–orbit coupling in the valence edge. It and the interface energy are means of the cell's two interfaces. The interface energy is against the bulk semiconductor and the strained contact, whose strain energy is the learned potential's, at the chemical potentials given, which are in the middle of any range that is left free, and against the pure element for any added atoms. That with no reservoir has each cell at the potentials that favour it least, of those that the two crystals allow with the difference between the two mixed elements held as given. A relaxation has settled once its forces are under 0.12 eV/Å and the next step promises under 0.03 eV, or once they are under 0.35 eV/Å and two steps have gained under 0.03 eV.", "check_against_measurements": {"summary": "This method failed its comparison with measurements on such contacts. Against 47 published barriers of cleanly laid contacts on III–V crystals, nearly all pure metals and two on an antimony-covered face, it was 0.30 eV off (root mean square), and 0.19 eV too low on average. The difference between two contacts on one crystal was 0.22 eV off, which is worse than the 0.17 eV of predicting none, though the difference between two semiconductors under one metal did beat that. These compounds, the ordered alloys and interface energies are unchecked. So these values are this method's, and aren't known to be a real contact's.", "properties": {}}, "notes": ["every interface is clean and at 0 K; the search lets the outer 3 to 4 Å of each crystal mix, which for a reactive metal can take up most or all of the contact, as that may be only 11 Å thick", "the search is short and can miss the lowest arrangement, and the barriers have no image lowering or band bending", "the k-mesh is shifted to leave out the zone's centre, so states at a band's very edge aren't sampled; a negative barrier means that the Fermi level lies in the band, and its size is rough", "VASP supplied the band edges' small steps from the k-mesh to the true extrema, and the spin–orbit shift", "the two mixed elements' chemical potentials differ as the energies of formation of AlSb and GaSb do, or as nearly as the contact allows", "AlGaSb₂ is an ordered crystal, which stands for the alloy with equal parts", "a parent compound's calculated gap is 0.2 to 0.4 eV too narrow, so this crystal's is probably narrower than the real alloy's"], "electron_barrier_eV": 0.32, "hole_barrier_eV": 0.53, "hse06_band_gap_eV": 0.85, "interface_energy_J_per_m2": 1.54, "interface_energy_with_no_reservoir_J_per_m2": 1.67, "values_are": "means over the cells", "cells_without_a_result": 0, "barrier_standard_error_eV": 0.11, "barrier_standard_error_is": "from these cells' scatter", "chemical_potentials_against_the_elements_eV": {"Al": -0.3, "Ga": -0.23, "Sb": -0.23, "Mo": -0.25, "B": -0.49}, "cells": [{"contact_face": "(101)", "contact_strains_percent": [3.3, -3.7], "area_angstrom2": 80.4, "formula": "Al21B32Ga20Mo64Sb39", "electron_barrier_eV": 0.43, "hole_barrier_eV": 0.42, "interface_energy_J_per_m2": 1.43, "k_mesh": [4, 4, 1], "largest_force_eV_per_angstrom": 0.016, "relaxation_settled": true, "thickest_mixed_layer_angstrom": 0.0, "contact_atoms": 96, "contact_atoms_over_3.6_angstrom_from_the_semiconductors": 65, "structure_from_the_learned_potential": {"lattice_angstrom": [[4.358, 6.152, 0.0], [-8.716, 6.152, 0.0], [-0.385, -4.135, 43.054]], "species": ["Mo", "Mo", "Mo", "Mo", "B", "B", "B", "B", "Mo", "Mo", "Mo", "Mo", "Mo", "Mo", "Mo", "B", "B", "B", "B", "Mo", "Mo", "Mo", "Mo", "Mo", "Al", "Al", "Sb", "Sb", "Al", "Ga", "Sb", "Sb", "Ga", "Ga", "Sb", "Sb", "Ga", "Al", "Sb", "Sb", "Al", "Sb", "Al", "Sb", "Ga", "Ga", "Sb", "Sb", "Ga", "Sb", "Al", "Sb", "Al", "Sb", "Al", "Ga", "Sb", "Ga", "Sb", "Ga", "Sb", "Sb", "Al", "Sb", "Al", "Sb", "Al", "Ga", "Sb", "Ga", "Sb", "Ga", "Sb", "Sb", "Al", "Sb", "Al", "Sb", "Al", "Ga", "Sb", "Ga", "Sb", "Ga", "Sb", "Sb", "Al", "Al", "Al", "Sb", "Sb", "Sb", "Ga", "Sb", "Ga", "Ga", "Sb", "Ga", "Sb", "Sb", "Al", "Al", "Sb", "Al", "Mo", "Mo", "Mo", "Mo", "B", "Mo", "B", "Mo", "Mo", "B", "Mo", "B", "Mo", "Mo", "Mo", "Mo", "B", "B", "B", "B", "Mo", "Mo", "Mo", "Mo", "Mo", "Mo", "Mo", "Mo", "B", "B", "B", "B", "Mo", "Mo", "Mo", "Mo", "Mo", "Mo", "Mo", "Mo", "B", "B", "B", "B", "Mo", "Mo", "Mo", "Mo", "Mo", "Mo", "Mo", "Mo", "B", "B", "B", "B", "Mo", "Mo", "Mo", "Mo", "Mo", "Mo", "Mo", "Mo", "B", "B", "B", "B", "Mo", "Mo", "Mo", "Mo"], "cartesian_positions_angstrom": [[-0.734, 5.759, -18.361], [-5.077, 8.828, -18.355], [-5.072, 4.245, -18.334], [-0.716, 1.181, -18.305], [3.191, 5.032, -17.865], [-1.176, 8.114, -17.862], [-5.53, 6.551, -17.864], [-1.184, 3.493, -17.809], [-3.223, 11.293, -17.788], [-3.224, 6.634, -17.769], [1.13, 3.577, -17.75], [1.154, 8.211, -17.735], [1.637, 5.968, -16.478], [-2.788, 9.063, -16.482], [-7.079, 7.469, -16.456], [-0.412, 4.573, -16.439], [-0.445, 9.162, -16.425], [-4.816, 7.59, -16.397], [3.885, 6.086, -16.388], [-2.708, 4.414, -16.314], [-5.264, 9.93, -16.009], [-0.86, 6.899, -15.969], [-5.304, 5.307, -15.926], [-0.802, 2.29, -15.88], [-3.293, 6.858, -15.013], [1.144, 8.151, -14.843], [-3.396, 11.348, -14.599], [1.414, 3.161, -14.325], [-1.423, 8.914, -14.231], [-0.806, 4.9, -14.205], [-3.812, 4.522, -13.599], [2.177, 7.506, -12.311], [-8.629, 6.105, -12.062], [-0.101, 6.03, -12.052], [-6.555, 7.767, -11.94], [-2.061, 7.866, -11.836], [-4.263, 6.419, -11.746], [-2.194, 2.956, -10.009], [-4.367, 10.794, -9.825], [-0.052, 4.56, -9.834], [2.165, 3.113, -9.763], [-4.28, 4.663, -9.731], [-2.141, 9.361, -9.685], [2.153, 7.706, -7.701], [-0.003, 6.12, -7.653], [4.338, 6.18, -7.63], [-6.527, 7.688, -7.62], [-2.149, 7.705, -7.606], [-4.323, 6.186, -7.57], [-4.358, 4.62, -5.448], [-2.179, 9.228, -5.448], [-4.358, 10.772, -5.448], [2.179, 3.076, -5.448], [0.0, 4.62, -5.448], [-2.179, 3.076, -5.448], [-4.358, 6.152, -3.269], [-2.179, 7.684, -3.269], [4.358, 6.152, -3.269], [-6.537, 7.684, -3.269], [0.0, 6.152, -3.269], [2.179, 7.684, -3.269], [-4.358, 4.62, -1.09], [-2.179, 9.228, -1.09], [-4.358, 10.772, -1.09], [2.179, 3.076, -1.09], [0.0, 4.62, -1.09], [-2.179, 3.076, -1.09], [-4.358, 6.152, 1.09], [-2.179, 7.684, 1.09], [4.358, 6.152, 1.09], [-6.537, 7.684, 1.09], [0.0, 6.152, 1.09], [2.179, 7.684, 1.09], [-4.358, 4.62, 3.269], [-2.179, 9.228, 3.269], [-4.358, 10.772, 3.269], [2.179, 3.076, 3.269], [0.0, 4.62, 3.269], [-2.179, 3.076, 3.269], [-4.358, 6.152, 5.448], [-2.179, 7.684, 5.448], [4.358, 6.152, 5.448], [-6.537, 7.684, 5.448], [0.0, 6.152, 5.448], [2.179, 7.684, 5.448], [0.03, 4.48, 7.517], [-6.434, 9.248, 7.598], [-2.224, 9.242, 7.604], [-2.243, 3.094, 7.616], [-4.434, 4.618, 7.641], [-4.313, 10.873, 7.716], [-2.241, 7.371, 9.514], [0.027, 6.014, 9.62], [2.127, 7.669, 9.769], [0.107, 0.257, 9.847], [-4.54, 6.054, 9.911], [-6.444, 8.004, 9.946], [-1.513, 7.814, 11.969], [-4.516, 4.272, 12.024], [-0.17, 5.074, 12.15], [2.084, 3.411, 12.345], [-2.52, 2.146, 12.35], [-8.613, 6.086, 12.606], [-4.239, 7.781, 12.993], [-2.309, 4.424, 13.884], [2.005, 5.926, 13.892], [-2.215, 9.202, 13.954], [-6.666, 7.536, 14.005], [-2.72, 6.817, 14.388], [-0.42, 6.915, 14.349], [-7.088, 5.289, 14.441], [-4.789, 10.027, 14.427], [-0.446, 2.292, 14.42], [-2.767, 2.189, 14.483], [-4.8, 5.429, 14.477], [1.601, 3.706, 14.507], [0.023, 4.677, 15.745], [-4.327, 3.149, 15.764], [0.023, 0.086, 15.769], [-4.278, 7.792, 15.776], [-1.973, 7.863, 15.812], [-2.001, 3.253, 15.829], [2.35, 4.782, 15.856], [-6.37, 6.328, 15.898], [-2.45, 5.58, 16.322], [1.888, 7.094, 16.33], [-2.459, 10.203, 16.369], [-6.806, 8.647, 16.372], [-4.804, 5.576, 17.503], [-0.46, 7.106, 17.478], [-0.469, 2.491, 17.48], [-4.817, 10.186, 17.492], [-5.243, 7.911, 17.988], [-0.894, 9.448, 17.979], [-0.902, 4.826, 17.965], [3.457, 6.367, 17.975], [-7.308, 6.482, 18.081], [-2.931, 8.023, 18.073], [-2.944, 3.406, 18.055], [1.405, 4.94, 18.066], [-2.471, 10.389, 19.375], [-2.472, 5.77, 19.369], [1.882, 7.307, 19.368], [-6.83, 8.849, 19.379], [-0.164, 1.286, 19.462], [-4.514, 8.974, 19.463], [-4.514, 4.355, 19.462], [-0.16, 5.896, 19.458], [-4.958, 11.308, 19.951], [-4.954, 6.692, 19.949], [-0.594, 8.227, 19.945], [-0.597, 3.614, 19.945], [-7.327, 6.674, 21.112], [-2.966, 8.212, 21.107], [-2.967, 3.596, 21.103], [1.39, 5.136, 21.11], [0.955, 2.856, 21.598], [-3.407, 10.548, 21.595], [-3.403, 5.931, 21.593], [0.957, 7.465, 21.595], [-1.086, 1.444, 21.683], [-5.446, 9.136, 21.689], [-5.448, 4.518, 21.682], [-1.089, 6.054, 21.681], [-4.976, 11.499, 22.998], [-4.976, 6.887, 22.981], [-0.62, 8.419, 22.977], [-0.615, 3.807, 22.99], [-2.671, 2.379, 23.068], [1.698, 3.925, 23.093], [-7.024, 5.464, 23.089], [-2.664, 6.996, 23.08], [1.253, 6.259, 23.571], [-7.46, 7.8, 23.576], [-3.109, 9.336, 23.563], [-3.1, 4.714, 23.566]]}, "structure_relaxed_in_r2scan": {"lattice_angstrom": [[4.358, 6.152, 0.0], [-8.716, 6.152, 0.0], [-0.421, -4.145, 43.039]], "species": ["Mo", "Mo", "Mo", "Mo", "B", "B", "B", "B", "Mo", "Mo", "Mo", "Mo", "Mo", "Mo", "Mo", "B", "B", "B", "B", "Mo", "Mo", "Mo", "Mo", "Mo", "Al", "Al", "Sb", "Sb", "Al", "Ga", "Sb", "Sb", "Ga", "Ga", "Sb", "Sb", "Ga", "Al", "Sb", "Sb", "Al", "Sb", "Al", "Sb", "Ga", "Ga", "Sb", "Sb", "Ga", "Sb", "Al", "Sb", "Al", "Sb", "Al", "Ga", "Sb", "Ga", "Sb", "Ga", "Sb", "Sb", "Al", "Sb", "Al", "Sb", "Al", "Ga", "Sb", "Ga", "Sb", "Ga", "Sb", "Sb", "Al", "Sb", "Al", "Sb", "Al", "Ga", "Sb", "Ga", "Sb", "Ga", "Sb", "Sb", "Al", "Al", "Al", "Sb", "Sb", "Sb", "Ga", "Sb", "Ga", "Ga", "Sb", "Ga", "Sb", "Sb", "Al", "Al", "Sb", "Al", "Mo", "Mo", "Mo", "Mo", "B", "Mo", "B", "Mo", "Mo", "B", "Mo", "B", "Mo", "Mo", "Mo", "Mo", "B", "B", "B", "B", "Mo", "Mo", "Mo", "Mo", "Mo", "Mo", "Mo", "Mo", "B", "B", "B", "B", "Mo", "Mo", "Mo", "Mo", "Mo", "Mo", "Mo", "Mo", "B", "B", "B", "B", "Mo", "Mo", "Mo", "Mo", "Mo", "Mo", "Mo", "Mo", "B", "B", "B", "B", "Mo", "Mo", "Mo", "Mo", "Mo", "Mo", "Mo", "Mo", "B", "B", "B", "B", "Mo", "Mo", "Mo", "Mo"], "cartesian_positions_angstrom": [[-0.756, 5.713, -18.346], [-5.092, 8.776, -18.361], [-5.086, 4.186, -18.33], [-0.738, 1.122, -18.3], [3.174, 4.99, -17.894], [-1.207, 8.074, -17.871], [-5.552, 6.503, -17.878], [-1.205, 3.448, -17.795], [-3.251, 11.266, -17.785], [-3.263, 6.609, -17.766], [1.104, 3.559, -17.75], [1.119, 8.188, -17.737], [1.62, 5.927, -16.493], [-2.813, 9.011, -16.48], [-7.096, 7.451, -16.486], [-0.408, 4.554, -16.412], [-0.453, 9.138, -16.4], [-4.833, 7.577, -16.378], [3.87, 6.059, -16.359], [-2.718, 4.352, -16.295], [-5.27, 9.899, -16.046], [-0.9, 6.857, -15.991], [-5.319, 5.287, -15.952], [-0.807, 2.229, -15.894], [-3.336, 6.829, -14.994], [1.127, 8.091, -14.872], [-3.401, 11.33, -14.616], [1.441, 3.114, -14.309], [-1.442, 8.832, -14.225], [-0.736, 4.885, -14.213], [-3.832, 4.466, -13.618], [2.162, 7.517, -12.29], [-8.655, 6.089, -12.055], [-0.116, 6.001, -12.055], [-6.574, 7.737, -11.929], [-2.056, 7.86, -11.814], [-4.264, 6.414, -11.798], [-2.185, 2.957, -9.995], [-4.358, 10.783, -9.811], [-0.044, 4.566, -9.81], [2.169, 3.108, -9.755], [-4.274, 4.682, -9.756], [-2.129, 9.357, -9.67], [2.156, 7.698, -7.688], [0.001, 6.123, -7.642], [4.34, 6.175, -7.633], [-6.523, 7.674, -7.617], [-2.143, 7.698, -7.593], [-4.317, 6.179, -7.581], [-4.358, 4.62, -5.448], [-2.179, 9.228, -5.448], [-4.358, 10.772, -5.448], [2.179, 3.076, -5.448], [0.0, 4.62, -5.448], [-2.179, 3.076, -5.448], [-4.358, 6.152, -3.269], [-2.179, 7.684, -3.269], [4.358, 6.152, -3.269], [-6.537, 7.684, -3.269], [0.0, 6.152, -3.269], [2.179, 7.684, -3.269], [-4.358, 4.62, -1.09], [-2.179, 9.228, -1.09], [-4.358, 10.772, -1.09], [2.179, 3.076, -1.09], [0.0, 4.62, -1.09], [-2.179, 3.076, -1.09], [-4.358, 6.152, 1.09], [-2.179, 7.684, 1.09], [4.358, 6.152, 1.09], [-6.537, 7.684, 1.09], [0.0, 6.152, 1.09], [2.179, 7.684, 1.09], [-4.358, 4.62, 3.269], [-2.179, 9.228, 3.269], [-4.358, 10.772, 3.269], [2.179, 3.076, 3.269], [0.0, 4.62, 3.269], [-2.179, 3.076, 3.269], [-4.358, 6.152, 5.448], [-2.179, 7.684, 5.448], [4.358, 6.152, 5.448], [-6.537, 7.684, 5.448], [0.0, 6.152, 5.448], [2.179, 7.684, 5.448], [0.038, 4.497, 7.52], [-6.434, 9.249, 7.591], [-2.223, 9.228, 7.621], [-2.226, 3.092, 7.621], [-4.422, 4.612, 7.618], [-4.308, 10.875, 7.712], [-2.222, 7.368, 9.558], [0.044, 5.994, 9.651], [2.138, 7.669, 9.776], [0.124, 0.265, 9.83], [-4.542, 6.024, 9.887], [-6.431, 8.002, 9.926], [-1.576, 7.864, 11.998], [-4.535, 4.279, 12.015], [-0.145, 5.062, 12.173], [2.09, 3.384, 12.33], [-2.569, 2.236, 12.322], [-8.623, 6.112, 12.588], [-4.252, 7.812, 13.008], [-2.301, 4.478, 13.924], [2.013, 5.977, 13.926], [-2.21, 9.234, 13.975], [-6.674, 7.55, 14.046], [-2.743, 6.829, 14.397], [-0.432, 6.93, 14.342], [-7.101, 5.306, 14.388], [-4.794, 10.085, 14.415], [-0.445, 2.294, 14.395], [-2.772, 2.195, 14.449], [-4.804, 5.47, 14.463], [1.613, 3.714, 14.492], [0.04, 4.676, 15.73], [-4.302, 3.162, 15.737], [0.041, 0.099, 15.764], [-4.26, 7.826, 15.784], [-1.961, 7.892, 15.813], [-1.987, 3.279, 15.814], [2.353, 4.811, 15.852], [-6.344, 6.374, 15.932], [-2.455, 5.62, 16.314], [1.896, 7.136, 16.322], [-2.447, 10.254, 16.361], [-6.812, 8.685, 16.382], [-4.812, 5.563, 17.506], [-0.48, 7.11, 17.459], [-0.489, 2.488, 17.471], [-4.83, 10.19, 17.489], [-5.259, 7.907, 17.965], [-0.913, 9.444, 17.952], [-0.92, 4.832, 17.942], [3.44, 6.366, 17.956], [-7.324, 6.512, 18.082], [-2.955, 8.043, 18.071], [-2.967, 3.42, 18.05], [1.385, 4.963, 18.048], [-2.464, 10.38, 19.371], [-2.465, 5.759, 19.37], [1.883, 7.294, 19.366], [-6.823, 8.848, 19.375], [-0.163, 1.303, 19.471], [-4.51, 8.997, 19.48], [-4.51, 4.373, 19.482], [-0.158, 5.915, 19.458], [-4.983, 11.328, 19.939], [-4.981, 6.718, 19.934], [-0.613, 8.243, 19.926], [-0.618, 3.63, 19.929], [-7.352, 6.642, 21.105], [-2.985, 8.18, 21.1], [-2.989, 3.555, 21.095], [1.358, 5.104, 21.106], [0.904, 2.821, 21.571], [-3.455, 10.517, 21.561], [-3.454, 5.895, 21.56], [0.904, 7.425, 21.568], [-1.143, 1.437, 21.663], [-5.498, 9.132, 21.671], [-5.5, 4.514, 21.664], [-1.147, 6.046, 21.66], [-5.006, 11.465, 22.983], [-5.008, 6.856, 22.959], [-0.646, 8.382, 22.962], [-0.642, 3.769, 22.985], [-2.7, 2.366, 23.085], [1.67, 3.908, 23.095], [-7.052, 5.454, 23.084], [-2.691, 6.99, 23.088], [1.225, 6.233, 23.568], [-7.5, 7.79, 23.563], [-3.148, 9.34, 23.553], [-3.133, 4.707, 23.546]]}}, {"contact_face": "(100)", "contact_strains_percent": [3.5, -1.5], "area_angstrom2": 107.2, "formula": "Al30B37Ga24Mo64Sb52", "electron_barrier_eV": 0.21, "hole_barrier_eV": 0.64, "interface_energy_J_per_m2": 1.64, "rough_electron_barriers_at_the_semiconductors_upper_and_lower_faces_from_the_field_in_its_middle_eV": [0.15, 0.27], "k_mesh": [4, 2, 1], "largest_force_eV_per_angstrom": 0.073, "relaxation_settled": true, "thickest_mixed_layer_angstrom": 0.0, "contact_atoms": 101, "contact_atoms_over_3.6_angstrom_from_the_semiconductors": 56, "structure_from_the_learned_potential": {"lattice_angstrom": [[-4.358, 6.152, 0.0], [-13.075, -6.152, 0.0], [-0.15, -2.579, 39.496]], "species": ["B", "B", "B", "B", "B", "B", "B", "B", "Mo", "Mo", "Mo", "Mo", "Mo", "Mo", "Mo", "Mo", "Mo", "Mo", "Mo", "Mo", "Mo", "Mo", "Mo", "Mo", "B", "B", "B", "B", "B", "Al", "Al", "Al", "Al", "Al", "Sb", "Sb", "Sb", "Sb", "Sb", "Sb", "Sb", "Ga", "Ga", "Ga", "Sb", "Ga", "Sb", "Al", "Al", "Al", "Sb", "Al", "Sb", "Sb", "Sb", "Sb", "Sb", "Ga", "Sb", "Ga", "Ga", "Ga", "Sb", "Al", "Sb", "Al", "Sb", "Al", "Sb", "Al", "Ga", "Sb", "Ga", "Sb", "Ga", "Sb", "Ga", "Sb", "Sb", "Al", "Sb", "Al", "Sb", "Al", "Sb", "Al", "Ga", "Sb", "Ga", "Sb", "Ga", "Sb", "Ga", "Sb", "Sb", "Al", "Sb", "Al", "Sb", "Al", "Sb", "Al", "Ga", "Sb", "Ga", "Sb", "Ga", "Sb", "Ga", "Sb", "Sb", "Sb", "Al", "Al", "Sb", "Al", "Sb", "Al", "Ga", "Ga", "Ga", "Ga", "Sb", "Sb", "Sb", "Sb", "Sb", "Sb", "Sb", "Sb", "Al", "Al", "Al", "Al", "Al", "B", "B", "B", "B", "B", "B", "B", "B", "Mo", "Mo", "Mo", "Mo", "Mo", "Mo", "Mo", "Mo", "Mo", "Mo", "Mo", "Mo", "Mo", "Mo", "Mo", "Mo", "B", "B", "B", "B", "B", "B", "B", "B", "Mo", "Mo", "Mo", "Mo", "Mo", "Mo", "Mo", "Mo", "Mo", "Mo", "Mo", "Mo", "Mo", "Mo", "Mo", "Mo", "B", "B", "B", "B", "B", "B", "B", "B", "Mo", "Mo", "Mo", "Mo", "Mo", "Mo", "Mo", "Mo", "Mo", "Mo", "Mo", "Mo", "Mo", "Mo", "Mo", "Mo"], "cartesian_positions_angstrom": [[-13.319, -3.441, -17.981], [-6.259, 1.54, -18.001], [-0.865, -0.083, -17.98], [-12.252, 1.131, -17.993], [-12.811, -1.516, -17.988], [-5.689, 4.198, -17.969], [-7.417, -3.004, -17.992], [-6.781, -0.505, -17.984], [-10.156, 1.63, -17.227], [-4.711, -0.011, -17.081], [-2.246, 1.802, -17.099], [-11.255, -3.048, -17.061], [-7.752, 3.321, -17.13], [-14.296, 0.32, -17.109], [-3.576, 4.604, -17.041], [-8.871, -1.188, -17.104], [-12.795, -5.132, -16.26], [-7.379, 0.804, -16.166], [-13.925, -2.171, -16.139], [-8.559, -3.772, -16.113], [-5.047, 2.578, -16.188], [-11.504, -0.424, -16.212], [-2.037, -0.773, -16.099], [-6.163, -2.088, -16.116], [-3.539, 0.965, -15.497], [-9.474, 0.451, -15.451], [-8.999, 2.233, -15.421], [-10.108, -2.144, -15.366], [-15.482, -0.545, -15.354], [-10.82, -4.333, -14.738], [-2.62, 2.781, -14.626], [-13.395, 0.134, -14.516], [-10.941, 1.795, -14.48], [-7.06, 2.997, -14.47], [-4.326, -0.886, -14.357], [-8.159, -1.382, -14.263], [-4.442, 4.886, -14.238], [-12.232, -2.136, -13.932], [-2.166, 1.746, -12.093], [-6.612, 1.751, -12.06], [-10.796, -4.771, -11.994], [-4.381, 0.302, -11.932], [-13.124, -6.045, -11.867], [-12.99, -0.214, -11.882], [-10.871, 1.396, -11.875], [-8.622, 0.016, -11.853], [-4.391, -1.416, -9.864], [-10.853, -3.139, -9.848], [-2.212, 3.114, -9.813], [-10.827, 3.077, -9.812], [-8.668, -1.609, -9.781], [-6.605, 3.164, -9.803], [-4.401, 4.641, -9.774], [-13.038, -1.641, -9.701], [-6.561, 1.573, -7.654], [-2.199, 1.553, -7.646], [-10.868, -4.628, -7.638], [-8.7, -0.011, -7.621], [-10.859, 1.538, -7.635], [-4.383, 0.03, -7.615], [-13.041, 0.006, -7.605], [-0.007, 0.03, -7.601], [-13.075, -1.532, -5.448], [-15.254, -3.076, -5.448], [-8.716, -1.532, -5.448], [-10.896, -3.076, -5.448], [-4.358, -1.532, -5.448], [-6.537, -3.076, -5.448], [-4.358, 4.62, -5.448], [-6.537, 3.076, -5.448], [-13.075, 0.0, -3.269], [-2.179, 1.532, -3.269], [-8.716, 0.0, -3.269], [-10.896, -4.62, -3.269], [-4.358, 0.0, -3.269], [-10.896, 1.532, -3.269], [0.0, 0.0, -3.269], [-6.537, 1.532, -3.269], [-13.075, -1.532, -1.09], [-15.254, -3.076, -1.09], [-8.716, -1.532, -1.09], [-10.896, -3.076, -1.09], [-4.358, -1.532, -1.09], [-6.537, -3.076, -1.09], [-4.358, 4.62, -1.09], [-6.537, 3.076, -1.09], [-13.075, 0.0, 1.09], [-2.179, 1.532, 1.09], [-8.716, 0.0, 1.09], [-10.896, -4.62, 1.09], [-4.358, 0.0, 1.09], [-10.896, 1.532, 1.09], [0.0, 0.0, 1.09], [-6.537, 1.532, 1.09], [-13.075, -1.532, 3.269], [-15.254, -3.076, 3.269], [-8.716, -1.532, 3.269], [-10.896, -3.076, 3.269], [-4.358, -1.532, 3.269], [-6.537, -3.076, 3.269], [-4.358, 4.62, 3.269], [-6.537, 3.076, 3.269], [-13.075, 0.0, 5.448], [-2.179, 1.532, 5.448], [-8.716, 0.0, 5.448], [-10.896, -4.62, 5.448], [-4.358, 0.0, 5.448], [-10.896, 1.532, 5.448], [0.0, 0.0, 5.448], [-6.537, 1.532, 5.448], [-4.32, 4.515, 7.575], [-4.365, -1.496, 7.605], [-10.961, -3.026, 7.6], [-6.567, 3.097, 7.603], [-8.69, -1.617, 7.614], [-10.845, 3.052, 7.63], [-13.151, -1.501, 7.652], [-2.146, 2.993, 7.686], [-13.235, 0.263, 9.646], [-4.302, 6.075, 9.668], [-4.396, 0.113, 9.736], [-8.606, -0.061, 9.743], [-10.852, 1.419, 9.783], [-11.093, -4.393, 9.856], [-6.545, 1.664, 9.857], [-2.102, 1.439, 9.926], [-8.877, 3.955, 11.286], [-4.048, 4.668, 12.121], [-7.954, -1.582, 12.203], [-13.128, -0.498, 12.241], [-11.666, -3.312, 12.357], [-5.086, 0.233, 12.441], [-6.645, 2.701, 12.442], [-10.588, 1.519, 12.452], [-1.334, 1.494, 12.512], [-3.59, -1.336, 13.329], [-9.773, -2.736, 13.356], [-15.167, -1.153, 13.386], [-9.113, 0.216, 13.394], [-8.634, 1.915, 13.404], [-3.163, 0.398, 13.428], [-2.532, 3.265, 13.466], [-10.208, -4.43, 13.477], [-5.688, -2.315, 13.942], [-4.537, 2.328, 14.017], [-11.113, -0.807, 14.017], [-12.232, -5.398, 14.057], [-5.9, 5.153, 14.187], [-13.552, -2.581, 14.189], [-7.031, 0.529, 14.211], [-12.491, 2.055, 14.217], [-14.003, 0.055, 14.983], [-7.462, 3.132, 14.986], [-8.567, -1.512, 14.997], [-2.036, 1.567, 15.052], [-4.406, -0.212, 15.164], [-9.857, 1.362, 15.202], [-3.293, 4.43, 15.225], [-10.967, -3.247, 15.218], [-6.453, -1.116, 15.914], [-5.812, 1.678, 15.928], [-11.894, 0.423, 15.925], [-12.372, -1.389, 15.935], [-5.356, 3.515, 15.93], [-6.915, -2.937, 15.924], [-12.996, -4.185, 15.957], [-0.384, 0.13, 15.963], [-2.448, -0.768, 16.871], [-14.429, -2.3, 16.879], [-8.978, -3.836, 16.852], [-7.884, 0.774, 16.859], [-3.749, 2.063, 16.968], [-15.727, 0.541, 16.954], [-10.275, -1.001, 16.945], [-9.193, 3.617, 16.924], [-6.555, 2.868, 17.835], [-1.117, 1.328, 17.857], [-13.106, -0.201, 17.832], [-7.644, -1.743, 17.825], [-5.263, 0.029, 17.771], [-4.178, 4.651, 17.776], [-11.807, -3.033, 17.772], [-10.712, 1.578, 17.762], [-8.618, 2.001, 18.729], [-3.177, 0.454, 18.751], [-15.172, -1.064, 18.758], [-9.714, -2.596, 18.726], [-9.093, 0.104, 18.733], [-3.653, -1.441, 18.749], [-2.571, 3.189, 18.758], [-10.193, -4.506, 18.737], [-5.713, -2.308, 19.621], [-4.628, 2.294, 19.634], [-12.259, -5.369, 19.627], [-11.18, -0.748, 19.605], [-7.01, 0.538, 19.728], [-5.932, 5.145, 19.742], [-13.571, -2.524, 19.734], [-12.475, 2.073, 19.705], [-9.822, 1.328, 20.61], [-4.363, -0.221, 20.654], [-3.319, 4.409, 20.657], [-10.912, -3.27, 20.606], [-8.498, -1.512, 20.502], [-7.457, 3.106, 20.527], [-2.002, 1.585, 20.527], [-14.005, 0.061, 20.542]]}, "structure_relaxed_in_r2scan": {"lattice_angstrom": [[-4.358, 6.152, 0.0], [-13.075, -6.152, 0.0], [-0.156, -2.584, 39.507]], "species": ["B", "B", "B", "B", "B", "B", "B", "B", "Mo", "Mo", "Mo", "Mo", "Mo", "Mo", "Mo", "Mo", "Mo", "Mo", "Mo", "Mo", "Mo", "Mo", "Mo", "Mo", "B", "B", "B", "B", "B", "Al", "Al", "Al", "Al", "Al", "Sb", "Sb", "Sb", "Sb", "Sb", "Sb", "Sb", "Ga", "Ga", "Ga", "Sb", "Ga", "Sb", "Al", "Al", "Al", "Sb", "Al", "Sb", "Sb", "Sb", "Sb", "Sb", "Ga", "Sb", "Ga", "Ga", "Ga", "Sb", "Al", "Sb", "Al", "Sb", "Al", "Sb", "Al", "Ga", "Sb", "Ga", "Sb", "Ga", "Sb", "Ga", "Sb", "Sb", "Al", "Sb", "Al", "Sb", "Al", "Sb", "Al", "Ga", "Sb", "Ga", "Sb", "Ga", "Sb", "Ga", "Sb", "Sb", "Al", "Sb", "Al", "Sb", "Al", "Sb", "Al", "Ga", "Sb", "Ga", "Sb", "Ga", "Sb", "Ga", "Sb", "Sb", "Sb", "Al", "Al", "Sb", "Al", "Sb", "Al", "Ga", "Ga", "Ga", "Ga", "Sb", "Sb", "Sb", "Sb", "Sb", "Sb", "Sb", "Sb", "Al", "Al", "Al", "Al", "Al", "B", "B", "B", "B", "B", "B", "B", "B", "Mo", "Mo", "Mo", "Mo", "Mo", "Mo", "Mo", "Mo", "Mo", "Mo", "Mo", "Mo", "Mo", "Mo", "Mo", "Mo", "B", "B", "B", "B", "B", "B", "B", "B", "Mo", "Mo", "Mo", "Mo", "Mo", "Mo", "Mo", "Mo", "Mo", "Mo", "Mo", "Mo", "Mo", "Mo", "Mo", "Mo", "B", "B", "B", "B", "B", "B", "B", "B", "Mo", "Mo", "Mo", "Mo", "Mo", "Mo", "Mo", "Mo", "Mo", "Mo", "Mo", "Mo", "Mo", "Mo", "Mo", "Mo"], "cartesian_positions_angstrom": [[-13.32, -3.484, -18.0], [-6.227, 1.746, -17.977], [-0.849, -0.062, -17.974], [-12.252, 0.928, -17.997], [-12.784, -1.417, -17.976], [-5.688, 4.149, -17.976], [-7.365, -2.736, -17.977], [-6.829, -0.762, -17.986], [-10.22, 1.665, -17.267], [-4.779, 0.024, -17.098], [-2.24, 1.806, -17.093], [-11.261, -3.066, -17.088], [-7.773, 3.378, -17.097], [-14.302, 0.344, -17.114], [-3.569, 4.597, -17.036], [-8.926, -1.18, -17.051], [-12.761, -5.116, -16.293], [-7.398, 0.805, -16.249], [-13.933, -2.172, -16.187], [-8.55, -3.788, -16.19], [-5.012, 2.609, -16.166], [-11.466, -0.451, -16.17], [-2.038, -0.778, -16.122], [-6.126, -2.074, -16.099], [-3.531, 0.955, -15.524], [-9.487, 0.514, -15.493], [-9.002, 2.243, -15.456], [-10.128, -2.212, -15.366], [-15.463, -0.512, -15.357], [-10.817, -4.33, -14.732], [-2.597, 2.747, -14.614], [-13.416, 0.119, -14.531], [-10.945, 1.79, -14.497], [-7.053, 2.923, -14.463], [-4.296, -0.893, -14.356], [-8.125, -1.388, -14.296], [-4.412, 4.92, -14.265], [-12.258, -2.145, -13.913], [-2.164, 1.732, -12.084], [-6.636, 1.731, -12.036], [-10.784, -4.759, -11.986], [-4.381, 0.291, -11.931], [-13.1, -6.043, -11.855], [-13.001, -0.217, -11.888], [-10.882, 1.4, -11.888], [-8.65, -0.015, -11.876], [-4.396, -1.416, -9.854], [-10.88, -3.15, -9.836], [-2.203, 3.1, -9.804], [-10.834, 3.072, -9.812], [-8.687, -1.614, -9.778], [-6.607, 3.157, -9.789], [-4.394, 4.636, -9.767], [-13.051, -1.62, -9.695], [-6.564, 1.558, -7.641], [-2.2, 1.54, -7.633], [-10.875, -4.638, -7.622], [-8.707, -0.018, -7.631], [-10.869, 1.532, -7.631], [-4.383, 0.021, -7.619], [-13.048, 0.002, -7.606], [-0.006, 0.021, -7.605], [-13.075, -1.532, -5.448], [-15.254, -3.076, -5.448], [-8.716, -1.532, -5.448], [-10.896, -3.076, -5.448], [-4.358, -1.532, -5.448], [-6.537, -3.076, -5.448], [-4.358, 4.62, -5.448], [-6.537, 3.076, -5.448], [-13.075, 0.0, -3.269], [-2.179, 1.532, -3.269], [-8.716, 0.0, -3.269], [-10.896, -4.62, -3.269], [-4.358, 0.0, -3.269], [-10.896, 1.532, -3.269], [0.0, 0.0, -3.269], [-6.537, 1.532, -3.269], [-13.075, -1.532, -1.09], [-15.254, -3.076, -1.09], [-8.716, -1.532, -1.09], [-10.896, -3.076, -1.09], [-4.358, -1.532, -1.09], [-6.537, -3.076, -1.09], [-4.358, 4.62, -1.09], [-6.537, 3.076, -1.09], [-13.075, 0.0, 1.09], [-2.179, 1.532, 1.09], [-8.716, 0.0, 1.09], [-10.896, -4.62, 1.09], [-4.358, 0.0, 1.09], [-10.896, 1.532, 1.09], [0.0, 0.0, 1.09], [-6.537, 1.532, 1.09], [-13.075, -1.532, 3.269], [-15.254, -3.076, 3.269], [-8.716, -1.532, 3.269], [-10.896, -3.076, 3.269], [-4.358, -1.532, 3.269], [-6.537, -3.076, 3.269], [-4.358, 4.62, 3.269], [-6.537, 3.076, 3.269], [-13.075, 0.0, 5.448], [-2.179, 1.532, 5.448], [-8.716, 0.0, 5.448], [-10.896, -4.62, 5.448], [-4.358, 0.0, 5.448], [-10.896, 1.532, 5.448], [0.0, 0.0, 5.448], [-6.537, 1.532, 5.448], [-4.324, 4.514, 7.548], [-4.374, -1.473, 7.617], [-10.946, -3.029, 7.6], [-6.58, 3.099, 7.606], [-8.684, -1.606, 7.6], [-10.845, 3.048, 7.644], [-13.142, -1.5, 7.642], [-2.141, 2.993, 7.689], [-13.255, 0.246, 9.658], [-4.307, 6.063, 9.648], [-4.374, 0.098, 9.773], [-8.589, -0.05, 9.737], [-10.867, 1.396, 9.784], [-11.089, -4.404, 9.848], [-6.525, 1.671, 9.86], [-2.092, 1.452, 9.92], [-8.952, 3.953, 11.283], [-4.062, 4.696, 12.095], [-7.9, -1.592, 12.242], [-13.114, -0.531, 12.26], [-11.681, -3.302, 12.359], [-5.1, 0.259, 12.449], [-6.694, 2.756, 12.432], [-10.589, 1.501, 12.447], [-1.349, 1.527, 12.52], [-3.6, -1.345, 13.315], [-9.796, -2.706, 13.351], [-15.229, -1.146, 13.39], [-9.128, 0.237, 13.399], [-8.636, 1.928, 13.381], [-3.164, 0.402, 13.411], [-2.56, 3.278, 13.48], [-10.228, -4.412, 13.47], [-5.684, -2.321, 13.976], [-4.536, 2.327, 14.025], [-11.088, -0.796, 14.03], [-12.212, -5.415, 14.064], [-5.911, 5.167, 14.219], [-13.566, -2.57, 14.197], [-7.035, 0.532, 14.227], [-12.508, 2.072, 14.219], [-13.992, 0.069, 14.962], [-7.468, 3.138, 14.983], [-8.562, -1.497, 14.994], [-2.036, 1.579, 15.06], [-4.409, -0.198, 15.156], [-9.867, 1.382, 15.198], [-3.318, 4.433, 15.231], [-10.986, -3.235, 15.21], [-6.446, -1.088, 15.94], [-5.818, 1.669, 15.926], [-11.882, 0.445, 15.937], [-12.374, -1.392, 15.938], [-5.353, 3.521, 15.947], [-6.918, -2.935, 15.929], [-12.99, -4.174, 15.94], [-0.381, 0.125, 15.967], [-2.436, -0.761, 16.894], [-14.428, -2.284, 16.893], [-8.96, -3.834, 16.86], [-7.872, 0.776, 16.876], [-3.752, 2.058, 16.98], [-15.727, 0.542, 16.967], [-10.274, -0.991, 16.967], [-9.186, 3.626, 16.964], [-6.567, 2.876, 17.83], [-1.105, 1.335, 17.835], [-13.102, -0.198, 17.817], [-7.642, -1.738, 17.82], [-5.224, 0.021, 17.769], [-4.15, 4.639, 17.782], [-11.759, -3.055, 17.754], [-10.674, 1.582, 17.746], [-8.612, 2.031, 18.731], [-3.151, 0.474, 18.768], [-15.153, -1.038, 18.772], [-9.696, -2.551, 18.734], [-9.09, 0.077, 18.73], [-3.648, -1.45, 18.766], [-2.564, 3.16, 18.751], [-10.183, -4.539, 18.717], [-5.716, -2.291, 19.7], [-4.616, 2.294, 19.674], [-12.236, -5.37, 19.668], [-11.16, -0.749, 19.659], [-7.03, 0.554, 19.72], [-5.929, 5.146, 19.748], [-13.583, -2.527, 19.715], [-12.502, 2.09, 19.672], [-9.779, 1.321, 20.571], [-4.337, -0.22, 20.644], [-3.296, 4.381, 20.64], [-10.873, -3.304, 20.57], [-8.45, -1.53, 20.537], [-7.434, 3.114, 20.536], [-1.973, 1.581, 20.54], [-13.946, 0.05, 20.546]]}}], "notes_on_the_results": {"notes": ["the search could add or remove atoms at the chemical potentials given, as if from a reservoir, and the interface energy includes what that gained; had the two crystals been their only source, with pure elements left over or the alloy's proportions shifted, the same cells would give 1.67 J/m², or less if those elements reacted in turn"]}, "run_times": ["structure search with the learned potential PET-MAD, 2 runs (176 to 207 atoms): 655 to 762 s each on 16 vCPUs (Intel Xeon).", "r²SCAN relaxation in our DFT code (176 atoms): 499 s on 16 vCPUs (AMD EPYC).", "r²SCAN single point in our DFT code (176 atoms): 532 s on 60 vCPUs (AMD EPYC).", "r²SCAN relaxation in our DFT code (207 atoms): 462 s on 60 vCPUs (Intel Xeon).", "r²SCAN single point in our DFT code (207 atoms): 145 s on 60 vCPUs (AMD EPYC)."]}